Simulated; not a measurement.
{"formula": "Cs4LaAc3S8", "space_group": "R-3m", "property": "effective masses", "method": {"name": "r²SCAN+rVV10 without spin–orbit coupling or phonons, as the bare bands' conductivity masses, averaged over each edge's carriers at 300 K", "program": "The DFT code and BoltzTraP2 26.3.1", "known_error": "In our tests against HSE06 with spin–orbit coupling, r²SCAN's mean masses were 8% off for the electrons of 12 semiconductors and 13% off for the holes of nine, which were mostly too light."}, "notes": ["A carrier's mass is the harmonic mean over directions.", "The distance to the next band is the least at one k-point, among the states within 0.1 eV of the edge.", "Spin–orbit coupling on its heavy atoms can change the masses markedly.", "The calculated cell is nearly 4 copies of a smaller one. That folds the bands, so the next band can be the same one, brought from another wavevector.", "The remaining notes are on the crystal's structure and ground state.", "The gap in r²SCAN+rVV10 is typically 20 to 30% too narrow, by our tests."], "values": {"electron_mass_mₑ": 0.58, "electron_masses_by_direction_mₑ": {"in the ab plane": 0.56, "along c": 0.61}, "electron_density_of_states_mass_mₑ": 1.2, "effective_density_of_conduction_states_at_300_K_per_cm3": 3.2e+19, "distance_to_the_next_conduction_band_eV": 0.0, "hole_mass_mₑ": 2.0, "hole_masses_by_direction_mₑ": {"in the ab plane": 1.8, "along c": 2.3}, "hole_density_of_states_mass_mₑ": 6.6, "effective_density_of_valence_states_at_300_K_per_cm3": 4.3e+20, "distance_to_the_next_valence_band_eV": 0.0}, "structure": {"cell": {"a": 8.835, "c": 24.16}, "sites": [["Cs", "3a", 0, 0, 0], ["Cs", "9e", 0.5, 0, 0], ["La", "3b", 0, 0, 0.5], ["Ac", "9d", 0.5, 0, 0.5], ["S", "6c", 0, 0, 0.232], ["S", "18h", 0.1633, 0.8367, 0.5642]], "relaxed_in": "r²SCAN+rVV10", "starting_structure": "a calculated one from the Alexandria database"}, "ground_state": {"method": "r²SCAN+rVV10", "program": "dft", "energy_above_hull_meV_per_atom": 3, "magnetic_order": "none"}, "run_times": {"this_property": ["r²SCAN+rVV10 single point with band energies, 6 runs (16 atoms, 25 k-points): from 14 s (bands at 17 k-points) to 71 s (bands at 257 k-points) on 16 vCPUs, summing to 4.4 min.", "r²SCAN+rVV10 single point with band energies (16 atoms, 25 k-points, bands at 1 k-point): 28 s on 4 vCPUs (AMD EPYC).", "BoltzTraP2, band interpolation and Boltzmann transport (16 atoms, 15 bands, 500 irreducible k-points): 9 s on 4 vCPUs (AMD EPYC).", "Together these used 73 vCPU-minutes."]}}